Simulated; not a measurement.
{"material": "amorphous SiO₂/largely crystalline HfO₂ with an oxide layer of 50% Hg and 50% La", "family": "dipole layers between amorphous silica and largely crystalline hafnia", "design": {"dopant": "La", "codopant": "Hg", "share": 50}, "added_cations_1e14_per_cm2": {"Hg": 3.63, "La": 3.63}, "method": "Learned potentials made this structure. NEP89 quenched the two films, and PET-MAD relaxed them, and then, with every mass set to 25 u, melted the middle of the stack at 5000 K, held it at 3200 K for 4.5 ps, cooled it to 1400 K in 9 ps and then to 100 K, and relaxed it. r²SCAN at 500 eV (PAW, Γ point, dipole correction) then relaxed it for up to 12 steps, towards 0.12 eV/Å. Atoms tagged 0 stayed where the potentials put them, and those tagged 2 moved as one body. The undoped stacks' and crystalline oxides' values were calculated beforehand in the DFT code, with the same PAW files. A threshold shift is the vacuum step of a blank, which is the same stack with a layer of HfO₂, less this stack's.", "check_against_measurements": "This method missed its check: for six elements, differences between mean shifts were 0.32 V off, where 0.25 was allowed and predicting no change gives 0.44. That supports a large change's direction, and not its size. The other quantities are unchecked. No measured shift was compared for Hg.", "limits": "There is no silicon channel, gate metal or fixed charge, and the layer was put at the interface by hand. The potentials have no explicit long-range electrostatics. PET-MAD's energies favour large dipoles more than r²SCAN's do, so it probably exaggerates differences between layers. The slab's free faces can set its gap. The melt's height is fixed by an assumed volume for each oxide, which the added thickness mostly repeats.", "note": "This is one small glass. Its step scatters from glass to glass by 0.6 to 1.2 V, depending on the layer, so only the mean of many is a prediction. A state's shares are as the DFT code divides it among the atoms, and another division would give other shares.", "zero_of_the_shifts": "The blank only adds HfO₂ to HfO₂, which should shift nothing, yet its vacuum step lies 0.26 ± 0.05 V from that of the stack with no layer, for an unknown cause. So the zero of these shifts is unsure by about that much, and those from the blank were mostly more negative than the measured ones.", "r2SCAN": {"vacuum_step_hafnia_less_silica_eV": -0.362, "slab_gap_eV": 2.99, "highest_filled_state_shares": {"Si": 0.0, "O": 0.79, "Hf": 0.03, "La": 0.01, "Hg": 0.17}, "lowest_empty_state_shares": {"Si": 0.03, "O": 0.54, "Hf": 0.03, "La": 0.05, "Hg": 0.36}, "threshold_shift_V": -1.178, "largest_force_left_eV_per_angstrom": 0.035, "dopants": {"Hg": {"effective_coordination_number": 2.57, "oxygen_bond_angstrom": 2.064, "share_of_its_oxygens_on_Si": 0.4, "share_of_its_oxygens_on_Hf": 0.5}, "La": {"effective_coordination_number": 4.97, "oxygen_bond_angstrom": 2.41, "share_of_its_oxygens_on_Si": 0.33, "share_of_its_oxygens_on_Hf": 0.67}}, "Si_O_Si_bridges": 44, "oxygens_on_one_Si": 8, "O_O_bonds": 0}, "structure_from_the_learned_potentials": {"cell_angstrom": [10.5, 10.5, 30.0], "elements": "Si O Si O O O O Si Si Si O Si Si O O O O O Si O O O Si Si O O Si O O Si Si O Si O O O O O Si O O Si O O O O O Si Si O O O O Si Si O O O O O O Si Si O O O O Si O Si O O O Hf Hf O Hf Hf O Hf Hf O O O O O O O O O Hf Hf Hf O O O O O O O Hf Hf Hf Hf O O O O Hf O O O Hf O O Hf O O O O O Hf O O O O O Hf O O O O Hf O Hf Hf Hf Hf O O O O O Hf La O Hg O O O La La La O Hg O Hg Hg O O O O", "tags": "111110010000110110011101010101100001001110000101001011000001110010111011222111211211211111222111121211121212111112122212112122121112111112111221111111111111111111", "positions_angstrom": [[6.349, 6.74, 9.875], [9.843, 10.434, 10.076], [1.697, 4.328, 10.87], [2.824, 0.875, 12.968], [7.36, 0.436, 10.216], [4.228, 0.771, 6.263], [3.615, 0.023, 8.618], [9.946, 6.069, 10.285], [8.544, 1.323, 6.379], [1.654, 8.799, 6.883], [7.317, 7.693, 6.36], [6.32, 3.353, 6.415], [6.381, 1.843, 14.244], [7.176, 3.153, 10.302], [10.498, 6.438, 8.804], [6.744, 1.495, 12.681], [7.769, 2.299, 15.038], [3.289, 8.769, 6.714], [4.272, 9.977, 7.232], [6.563, 8.226, 10.436], [0.87, 8.828, 11.594], [9.072, 7.076, 13.868], [1.027, 1.058, 6.094], [5.83, 2.88, 9.462], [3.034, 5.487, 8.28], [5.162, 1.709, 10.374], [7.544, 6.204, 7.003], [6.673, 5.647, 11.027], [8.376, 9.32, 8.243], [6.212, 0.846, 11.291], [7.79, 4.435, 11.053], [3.107, 3.1, 7.389], [0.102, 6.146, 7.224], [7.594, 2.522, 5.83], [7.888, 10.376, 5.963], [9.075, 9.448, 12.486], [9.104, 5.886, 6.696], [1.35, 9.315, 8.425], [1.807, 1.426, 11.871], [8.281, 4.258, 12.541], [8.983, 4.82, 10.029], [2.081, 4.222, 7.924], [1.308, 1.248, 7.7], [0.946, 4.78, 6.917], [2.177, 1.953, 5.316], [1.786, 3.085, 11.895], [8.712, 1.345, 8.023], [5.831, 8.492, 11.883], [7.343, 9.203, 6.963], [6.665, 4.953, 6.422], [5.425, 10.041, 11.835], [1.139, 9.95, 5.836], [4.53, 7.635, 12.263], [3.942, 5.418, 9.593], [8.544, 0.18, 9.147], [5.803, 9.532, 7.355], [6.145, 2.661, 7.893], [0.892, 7.412, 6.575], [7.179, 6.339, 8.582], [5.512, 0.7, 15.018], [1.446, 3.772, 9.368], [10.3, 10.04, 11.584], [2.012, 0.276, 8.811], [4.918, 3.121, 5.578], [0.629, 5.495, 11.271], [10.025, 1.533, 5.734], [1.955, 0.876, 10.32], [8.581, 7.908, 12.538], [4.89, 4.154, 9.493], [3.613, 2.255, 6.089], [4.765, 6.774, 9.556], [3.089, 5.182, 10.961], [2.045, 9.658, 22.835], [9.051, 7.986, 23.965], [0.312, 5.55, 22.357], [3.845, 6.363, 20.438], [9.051, 2.621, 21.699], [0.242, 5.54, 18.521], [9.06, 4.56, 22.862], [3.914, 5.319, 18.716], [5.559, 7.945, 20.22], [7.301, 6.741, 24.093], [5.534, 9.65, 18.876], [5.551, 1.558, 19.866], [5.549, 1.594, 23.54], [3.913, 0.67, 17.453], [7.284, 6.348, 20.404], [2.222, 7.144, 18.487], [9.139, 9.632, 18.807], [3.813, 5.819, 16.719], [3.792, 0.259, 23.372], [7.293, 0.258, 23.384], [5.548, 7.995, 23.959], [2.008, 9.806, 19.102], [3.811, 3.688, 21.192], [3.847, 8.994, 20.616], [2.416, 6.552, 14.557], [3.803, 9.181, 24.675], [5.503, 6.901, 18.467], [9.051, 1.59, 23.555], [0.261, 0.382, 19.532], [3.784, 0.35, 19.539], [5.597, 7.055, 16.351], [3.812, 5.553, 22.355], [9.145, 4.355, 18.465], [2.05, 1.594, 23.537], [1.18, 9.026, 15.9], [2.04, 7.087, 22.158], [9.043, 8.004, 20.288], [3.716, 1.128, 21.548], [9.034, 6.997, 18.551], [6.879, 8.654, 16.322], [2.054, 2.645, 21.692], [5.562, 4.567, 22.852], [0.313, 0.899, 12.309], [0.29, 0.256, 23.382], [5.542, 7.086, 22.153], [3.801, 6.739, 24.096], [5.61, 3.274, 14.228], [0.297, 9.176, 24.684], [7.006, 8.007, 12.893], [5.67, 10.248, 16.862], [7.291, 9.179, 24.684], [4.111, 8.58, 16.236], [2.06, 4.564, 22.854], [0.302, 6.735, 24.102], [7.308, 1.16, 21.605], [7.316, 5.551, 22.355], [2.014, 4.529, 18.668], [5.612, 4.293, 18.669], [2.064, 1.779, 19.68], [5.55, 9.659, 22.823], [7.363, 5.276, 18.644], [0.358, 1.113, 21.538], [2.293, 7.491, 16.465], [7.298, 0.437, 19.59], [5.558, 2.623, 21.674], [2.047, 7.99, 23.964], [7.317, 3.679, 21.206], [0.254, 9.004, 20.66], [0.294, 3.658, 21.267], [9.054, 7.083, 22.157], [9.045, 9.654, 22.838], [2.048, 8.059, 20.271], [7.521, 4.798, 14.562], [7.167, 0.794, 17.585], [2.098, 2.581, 17.59], [0.326, 6.368, 20.38], [2.584, 2.705, 15.533], [7.299, 9.027, 20.566], [9.289, 8.385, 16.741], [3.701, 4.534, 14.553], [2.736, 0.414, 15.268], [5.566, 5.992, 14.683], [2.76, 8.388, 11.874], [0.393, 6.474, 16.714], [9.142, 1.646, 16.436], [0.553, 6.736, 13.93], [9.133, 7.179, 11.17], [9.019, 1.589, 19.83], [7.319, 5.899, 16.73], [0.246, 1.051, 17.492]]}, "structure_after_r2SCAN": {"cell_angstrom": [10.5, 10.5, 30.0], "elements": "Si O Si O O O O Si Si Si O Si Si O O O O O Si O O O Si Si O O Si O O Si Si O Si O O O O O Si O O Si O O O O O Si Si O O O O Si Si O O O O O O Si Si O O O O Si O Si O O O Hf Hf O Hf Hf O Hf Hf O O O O O O O O O Hf Hf Hf O O O O O O O Hf Hf Hf Hf O O O O Hf O O O Hf O O Hf O O O O O Hf O O O O O Hf O O O O Hf O Hf Hf Hf Hf O O O O O Hf La O Hg O O O La La La O Hg O Hg Hg O O O O", "tags": "111110010000110110011101010101100001001110000101001011000001110010111011222111211211211111222111121211121212111112122212112122121112111112111221111111111111111111", "positions_angstrom": [[6.363, 6.723, 9.89], [9.831, 10.497, 10.095], [1.687, 4.33, 10.86], [2.962, 0.896, 12.851], [7.294, 0.39, 10.116], [4.228, 0.771, 6.263], [3.615, 0.023, 8.618], [9.935, 6.066, 10.267], [8.544, 1.323, 6.379], [1.654, 8.799, 6.883], [7.317, 7.693, 6.36], [6.32, 3.353, 6.415], [6.589, 1.92, 14.051], [7.19, 3.148, 10.257], [10.498, 6.438, 8.804], [6.91, 1.494, 12.51], [7.998, 2.332, 14.812], [3.289, 8.769, 6.714], [4.272, 9.977, 7.232], [6.588, 8.207, 10.438], [0.961, 8.87, 11.414], [9.171, 7.066, 13.81], [1.027, 1.058, 6.094], [5.825, 2.889, 9.457], [3.034, 5.487, 8.28], [5.147, 1.723, 10.358], [7.544, 6.204, 7.003], [6.701, 5.619, 11.027], [8.376, 9.32, 8.243], [6.21, 0.829, 11.225], [7.835, 4.415, 11.001], [3.107, 3.1, 7.389], [0.102, 6.146, 7.224], [7.594, 2.522, 5.83], [7.888, 10.376, 5.963], [9.203, 9.447, 12.5], [9.104, 5.886, 6.696], [1.35, 9.315, 8.425], [1.875, 1.445, 11.843], [8.455, 4.243, 12.432], [8.976, 4.835, 9.934], [2.081, 4.222, 7.924], [1.308, 1.248, 7.7], [0.946, 4.78, 6.917], [2.177, 1.953, 5.316], [1.799, 3.1, 11.885], [8.712, 1.345, 8.023], [5.878, 8.508, 11.888], [7.343, 9.203, 6.963], [6.665, 4.953, 6.422], [5.433, 10.044, 11.812], [1.139, 9.95, 5.836], [4.588, 7.645, 12.291], [3.942, 5.427, 9.595], [8.544, 0.18, 9.147], [5.803, 9.532, 7.355], [6.145, 2.661, 7.893], [0.892, 7.412, 6.575], [7.179, 6.339, 8.582], [5.694, 0.802, 14.794], [1.448, 3.771, 9.359], [10.38, 10.059, 11.559], [2.012, 0.276, 8.811], [4.918, 3.121, 5.578], [0.605, 5.477, 11.252], [10.025, 1.533, 5.734], [1.952, 0.93, 10.282], [8.65, 7.93, 12.515], [4.886, 4.163, 9.494], [3.613, 2.255, 6.089], [4.774, 6.773, 9.579], [3.076, 5.195, 10.957], [2.337, 9.866, 22.531], [9.343, 8.195, 23.662], [0.604, 5.758, 22.053], [4.127, 6.586, 20.152], [9.347, 2.825, 21.394], [0.464, 5.69, 18.27], [9.353, 4.769, 22.559], [4.159, 5.541, 18.436], [5.843, 8.148, 19.929], [7.594, 6.95, 23.789], [5.811, 9.838, 18.615], [5.85, 1.758, 19.573], [5.842, 1.803, 23.236], [4.192, 0.85, 17.202], [7.551, 6.568, 20.115], [2.554, 7.359, 18.19], [9.438, 9.822, 18.5], [4.056, 5.98, 16.416], [4.085, 0.467, 23.068], [7.586, 0.467, 23.08], [5.841, 8.203, 23.655], [2.308, 10.006, 18.821], [4.103, 3.902, 20.889], [4.136, 9.204, 20.352], [2.58, 6.654, 14.258], [4.096, 9.389, 24.372], [5.754, 7.097, 18.174], [9.344, 1.799, 23.252], [0.565, 0.58, 19.225], [4.078, 0.547, 19.27], [5.856, 7.208, 16.066], [4.104, 5.762, 22.052], [9.375, 4.512, 18.194], [2.343, 1.803, 23.234], [1.395, 9.126, 15.611], [2.332, 7.296, 21.855], [9.341, 8.218, 19.996], [4.006, 1.353, 21.251], [9.314, 7.159, 18.289], [7.13, 8.806, 16.038], [2.343, 2.859, 21.392], [5.854, 4.776, 22.549], [0.41, 0.886, 12.323], [0.583, 0.465, 23.079], [5.834, 7.295, 21.849], [4.094, 6.948, 23.792], [5.849, 3.36, 14.005], [0.589, 9.385, 24.38], [7.089, 8.092, 12.878], [5.932, 10.392, 16.606], [7.583, 9.388, 24.38], [4.343, 8.723, 15.952], [2.353, 4.773, 22.55], [0.594, 6.944, 23.798], [7.61, 1.388, 21.305], [7.609, 5.759, 22.051], [2.268, 4.752, 18.451], [5.845, 4.491, 18.391], [2.352, 1.997, 19.373], [5.843, 9.868, 22.52], [7.601, 5.444, 18.411], [0.653, 1.33, 21.233], [2.559, 7.611, 16.174], [7.595, 0.638, 19.294], [5.851, 2.831, 21.372], [2.34, 8.198, 23.66], [7.613, 3.904, 20.869], [0.546, 9.225, 20.368], [0.582, 3.878, 20.952], [9.347, 7.292, 21.854], [9.337, 9.862, 22.534], [2.344, 8.263, 19.976], [7.768, 4.8, 14.49], [7.434, 0.96, 17.286], [2.441, 2.857, 17.321], [0.617, 6.59, 20.087], [2.801, 2.921, 15.257], [7.594, 9.239, 20.275], [9.519, 8.514, 16.459], [3.947, 4.674, 14.244], [2.865, 0.549, 15.185], [5.855, 6.054, 14.459], [2.826, 8.423, 11.854], [0.67, 6.57, 16.463], [9.438, 1.714, 16.16], [0.664, 6.75, 13.805], [9.144, 7.2, 11.129], [9.32, 1.783, 19.518], [7.575, 6.077, 16.503], [0.608, 1.199, 17.149]]}, "run_times": ["melt and quench of 2 cells with the learned potential PET-MAD, 64 runs (162 atoms): 2,483 to 5,645 s each on 4 vCPUs (AMD EPYC, Intel Xeon).", "r²SCAN relaxation, 117 runs (162 atoms): 129 to 1,489 s each on 16 vCPUs (AMD EPYC, Intel Xeon).", "HSE06 single point, 3 runs (162 atoms): 426 to 849 s each on 16 vCPUs (AMD EPYC, Intel Xeon)."]}